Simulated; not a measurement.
{"formula": "MgNi6As3P", "space_group": "P-6m2", "property": "Bader charges", "method": {"name": "r²SCAN, with Bader's analysis of the density", "program": "our DFT code", "known_error": "In our tests on over 100 crystals, our DFT code's and VASP's mean charges of an element differed by 0.01 e in the median, and by about 0.3 e at most, in perchlorates, where our DFT code's match a calculation with all the electrons."}, "notes": ["Sites are numbered by element in the order of the structure's list, and are given only where an element's atoms differ by 0.05 e or more.", "A Bader charge is not an oxidation state: in a salt it's usually smaller, and in an alloy it also counts how the atoms share the space.", "Our own script averages the atoms' charges, and gives any maximum of the density on a bond between two like atoms of a non-metal or metalloid to those atoms.", "Electrons between the atoms, as in an electride, count as an atom's unless the density has a maximum there."], "structure": {"cell": {"a": 6.814, "c": 3.523}, "sites": [["Mg", "1a", 0, 0, 0], ["Ni", "3j", 0.532, 0.468, 0], ["Ni", "3k", 0.2058, 0.7942, 0.5], ["As", "3k", 0.8181, 0.1819, 0.5], ["P", "1c", "1/3", "2/3", 0]], "relaxed_in": "r²SCAN", "starting_structure": "a calculated one from the Open Quantum Materials Database"}, "values": {"mean_charges_e": {"Mg": 1.66, "Ni": 0.12, "As": -0.61, "P": -0.55}, "charges_of_unlike_sites_e": {"Ni1": 0.2, "Ni2": 0.04}, "mean_basin_volumes_Å3": {"Mg": 5.8, "Ni": 11.2, "As": 18.3, "P": 13.6}}, "ground_state": {"method": "r²SCAN", "program": "our DFT code", "energy_above_hull_meV_per_atom": 58, "magnetic_order": "none"}, "run_times": {"this_property": ["Our DFT code, r²SCAN single point with Bader charges (11 atoms, 896 k-points): 77 s on 4 vCPUs (AMD EPYC)."]}}